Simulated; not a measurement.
{"formula": "Y2Fe3Ir2B4", "space_group": "Fmmm", "property": "plasma frequency and Fermi velocity", "method": {"name": "r²SCAN", "program": "The DFT code and BoltzTraP2 26.3.1", "known_error": "In our tests on 28 metals, its plasma frequencies missed the measured ones by 13% in the median and were mostly too high, most of all in the magnets Fe and FeSn, at 1.7 and 2.6 times the measured."}, "notes": ["BoltzTraP2 interpolated the bands from 2376 irreducible k-points. The sums over the Fermi surface are at 300 K, without spin–orbit coupling. The plasma frequency is Drude's, unscreened. All electrons are taken to have one mean free path λ, which isn't calculated. Correlations that make electrons heavier are left out.", "These are the figures of the magnetic order that is given, and can change much with that order.", "The remaining notes are on the crystal's structure and ground state.", "r²SCAN puts the magnetic metals Cr, Fe and Co too low in energy beside many of their compounds, so one that has been made can seem unstable, most of all where that element is among its competing phases.", "r²SCAN can give a metal moments that are too large, or that the real one lacks, and can choose the wrong order."], "caution": "Some of these results are doubtful; see the notes after them.", "structure": {"cell": {"a": 5.378, "b": 9.117, "c": 11.092}, "sites": [["Y", "8i", 0, 0, 0.3535], ["Fe", "4a", 0, 0, 0], ["Fe", "8f", 0.25, 0.25, 0.25], ["Ir", "8e", 0.25, 0.25, 0], ["B", "16m", 0, 0.1592, 0.1398]], "relaxed_in": "r²SCAN", "starting_structure": "a calculated one from the Open Quantum Materials Database"}, "values": {"plasma_frequency_eV": 1.38, "rms_fermi_velocity_1e5_m_per_s": 2.55, "resistivity_times_mean_free_path_1e-16_ohm_m2": 72.0, "lowest_plasma_frequency_eV": 1.07, "highest_plasma_frequency_eV": 1.74, "resistivity_times_mean_free_path_along_best_axis_1e-16_ohm_m2": 52.6, "resistivity_times_mean_free_path_along_worst_axis_1e-16_ohm_m2": 96.1}, "ground_state": {"method": "r²SCAN", "program": "dft", "energy_above_hull_meV_per_atom": 91, "magnetic_order": "antiferromagnetic"}, "notes_on_the_results": {"notes": ["The plasma frequency is 1.74 eV along b, 1.22 along a and 1.07 along c, with a root mean square of 1.38. On their own k-mesh, these sums have 0.14 states per eV and atom at the Fermi level.", "The resistivity times λ is 52.6 × 10⁻¹⁶ Ω m² along b, 81.8 along a and 96.1 along c, with a harmonic mean of 72.0.", "In this method it has few carriers, whose number rests on a slight overlap of the bands, so these figures are only rough."]}, "run_times": {"this_property": ["r²SCAN single point with band energies, 16 runs (22 atoms, 360 k-points, spin-polarised): from 36 s (bands at 60 k-points) to 1.8 min (bands at 320 k-points) on 16 vCPUs (AMD EPYC), summing to 23 min.", "BoltzTraP2, band interpolation and Boltzmann transport, 5 runs (22 atoms): from 4 s (24 bands, 60 irreducible k-points) to 45 s (26 bands, 2,376 irreducible k-points) on 4 vCPUs (AMD EPYC), summing to 95 s.", "Together these used 6.3 vCPU-hours."]}}